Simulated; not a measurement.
{"formula": "TaMnZn", "space_group": "R-3m", "property": "electric field gradients and quadrupole couplings", "method": {"name": "r²SCAN", "program": "dft", "known_error": "In our tests on 74 crystals, none a known magnet or with a U, 83 quadrupole couplings lay typically 10% from the measured ones, but small ones can be far off, and in four salts with nearly degenerate d orbitals Fe's Mössbauer splittings were mostly 1.6 to 3 times too large."}, "notes": ["The gradients are for atoms at rest. Vzz is the tensor's principal value of largest size. A coupling is the size of eQVzz/h, for the isotope's tabulated quadrupole moment Q (Stone, IAEA, INDC(NDS)-0833, 2021). A site's number counts its element's sites in the structure's order.", "Spin–orbit coupling is left out, which can move the gradients at and beside Ta. In our tests it moved some heavy elements' by next to nothing, and Bi's in Bi₂Se₃ by over half.", "The remaining notes are on the crystal's structure and ground state.", "A non-collinear magnetic order, of which none was calculated, may be lower.", "r²SCAN can give a metal moments that are too large, or that the real one lacks, and can choose the wrong order."], "caution": "The crystal's structure or ground state is in some doubt; see the notes after the results.", "structure": {"cell": {"a": 4.979, "c": 36.421}, "sites": [["Ta", "6c", 0, 0, 0.238], ["Ta", "6c", 0, 0, 0.3212], ["Ta", "6c", 0, 0, 0.4547], ["Mn", "18h", 0.1644, 0.8356, 0.6113], ["Zn", "3a", 0, 0, 0], ["Zn", "6c", 0, 0, 0.1112], ["Zn", "9d", 0.5, 0, 0.5]], "relaxed_in": "r²SCAN", "starting_structure": "a calculated one from the Alexandria database"}, "values": {"sites": {"Ta1": {"Vzz_1e21_V_per_m2": 9.93, "asymmetry": 0.32, "isotope": "181Ta", "quadrupole_coupling_size_MHz": 761, "highest_NQR_line_MHz": 162}, "Ta2": {"Vzz_1e21_V_per_m2": -7.42, "asymmetry": 0.56, "isotope": "181Ta", "quadrupole_coupling_size_MHz": 569, "highest_NQR_line_MHz": 118}, "Ta3": {"Vzz_1e21_V_per_m2": -8.24, "asymmetry": 0.02, "isotope": "181Ta", "quadrupole_coupling_size_MHz": 632, "highest_NQR_line_MHz": 135}, "Mn": {"Vzz_1e21_V_per_m2": -1.61, "asymmetry": 0.24, "isotope": "55Mn", "quadrupole_coupling_size_MHz": 12.8, "highest_NQR_line_MHz": 3.8}, "Zn1": {"Vzz_1e21_V_per_m2": -0.75, "asymmetry": 0.65, "isotope": "67Zn", "quadrupole_coupling_size_MHz": 2.2, "highest_NQR_line_MHz": 0.616}, "Zn2": {"Vzz_1e21_V_per_m2": 1.48, "asymmetry": 0.36, "isotope": "67Zn", "quadrupole_coupling_size_MHz": 4.35, "highest_NQR_line_MHz": 1.27}, "Zn3": {"Vzz_1e21_V_per_m2": 2.89, "asymmetry": 0.09, "isotope": "67Zn", "quadrupole_coupling_size_MHz": 8.53, "highest_NQR_line_MHz": 2.56}}}, "ground_state": {"method": "r²SCAN", "program": "dft", "energy_above_hull_meV_per_atom": 33, "magnetic_order": "antiferromagnetic"}, "notes_on_the_results": {"notes": ["By Löwdin's projections, Mn's d orbitals hold 5.79 electrons, and dxy + dx²−y² − (dxz + dyz)/2 − dz² is −0.08, with z along the axis of Vzz. These counts move charge from anions to cations, so they compare only between sites with like neighbours, and to about 0.03 electron. A positive imbalance makes Vzz more positive, but uneven p orbitals, which aren't counted, often outweigh it.", "At Ta1, Ta2, Ta3, Zn1, Zn2 and Zn3, a coarser mesh of k-points may change the gradient by up to a quarter, or by 0.04 × 10²¹ V/m² where it is small.", "The gradients are those of the magnetic state, whose order, uneven filling of the orbitals or slight distortion can give a site a gradient or an asymmetry that the structure's symmetry forbids. Where it makes a site's atoms differ, the largest is given. Vzz runs from −1.61 to −1.30 at Mn and from +2.70 to +2.89 at Zn3. An NQR line leaves out the hyperfine field of that order, which would split it.", "The remaining notes are on the crystal's structure and ground state.", "In its magnetic order, a distortion strains the crystal by up to 0.5% and shifts atoms by up to 0.03 Å, which is averaged out in the structure that is given."]}, "run_times": {"this_property": ["r²SCAN single point with electric field gradients, 2 runs (36 atoms, spin-polarised): 82 s (135 k-points) and 1.9 min (200 k-points) on 16 vCPUs (AMD EPYC).", "r²SCAN single point (36 atoms, 200 k-points, spin-polarised): 3.3 min on 16 vCPUs (Intel Xeon).", "Together these used 1.7 vCPU-hours."]}}